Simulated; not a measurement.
{"formula": "Cu3O2F2", "space_group": "P2_1/c", "property": "phonon spectrum", "method": {"name": "harmonic phonons by finite displacements in r²SCAN", "program": "The DFT code for the forces and phonopy 4.13 for the interpolation, with our own scripts for the force constants and sums", "known_error": "In our tests of r²SCAN on magnetic insulators, mostly with a U, the highest optical frequency at Γ, without any longitudinal shift, was typically 1% from the measured one and at worst 35% (17 crystals), and the entropy, which lacks the spins' part, up to 22% too low (4)."}, "notes": ["The force constants are from frozen waves at 8 distinct wavevectors, on a superlattice that is at least 10 Å across.", "The LO–TO splitting is from Born charges and ε∞ found by perturbation theory with PBEsol+U, on the crystal as relaxed in PBEsol+U, with a U of 7 eV on Cu, so the longitudinal modes and the highest frequency are less sure than the rest.", "The optical frequencies at Γ are without the shift of the longitudinal modes.", "The sums over the modes are given whether or not the crystal survives to each temperature, and leave out anharmonicity, thermal expansion and the spins' part.", "An instability between the calculated wavevectors could be missed, as could a weak one to a uniform strain.", "The Debye temperature is that of a Debye spectrum with the same mean frequency, and can lie far from the usual one, which rests on the sound waves.", "The dispersion's lines are in the reciprocal axes of the conventional cell, and run from Γ up to the wave that doubles the primitive cell. A point with * is interpolated, which is least sure for the lowest branches, and can make a real mode imaginary. At ζ = 0 the longitudinal modes have their shift for that direction.", "Wavevectors q are in the reciprocal axes of the conventional cell.", "The remaining notes are on the crystal's structure and ground state.", "r²SCAN can choose the wrong magnetic order, or give one to a crystal that really has none."], "caution": "The crystal's structure or ground state is in some doubt; see the notes after the results.", "values": {"has_imaginary_modes": false, "highest_frequency_cm-1": 664, "optical_frequencies_at_gamma_cm-1": [87, 105, 113, 121, 127, 149, 157, 164, 174, 186, 186, 188, 196, 198, 204, 216, 218, 241, 243, 253, 265, 291, 304, 320, 337, 390, 394, 428, 460, 464, 464, 525, 526, 536, 547, 579, 595, 612, 625], "highest_longitudinal_frequency_at_gamma_cm-1": 664, "frequencies_at_zone_boundary_cm-1": {"q = (1/2, 0, 0)": [51, 67, 88, 90, 99, 114, 119, 138, 150, 154, 159, 163, 165, 175, 192, 193, 205, 213, 226, 235, 236, 238, 252, 266, 286, 327, 329, 332, 396, 397, 436, 442, 459, 473, 510, 516, 543, 563, 591, 604, 622, 627], "q = (0, 1/2, 1/2)": [52, 52, 94, 94, 130, 130, 136, 136, 148, 148, 152, 152, 180, 180, 182, 182, 192, 192, 210, 210, 252, 252, 269, 269, 300, 300, 334, 334, 394, 394, 447, 447, 469, 469, 522, 522, 550, 550, 586, 586, 621, 621], "q = (0, 1/2, 0)": [65, 65, 77, 77, 101, 101, 119, 119, 152, 152, 169, 169, 181, 181, 192, 192, 201, 201, 212, 212, 241, 241, 269, 269, 304, 304, 321, 321, 394, 394, 443, 443, 473, 473, 526, 526, 544, 544, 588, 588, 627, 627], "q = (0, 0, 1/2)": [68, 68, 89, 89, 115, 115, 125, 125, 144, 144, 167, 167, 175, 175, 184, 184, 198, 198, 219, 219, 241, 241, 269, 269, 310, 310, 333, 333, 398, 398, 441, 441, 455, 455, 538, 538, 550, 550, 588, 588, 618, 618], "q = (1/2, 0, 1/2)": [77, 77, 94, 94, 107, 107, 136, 136, 143, 143, 158, 158, 171, 171, 188, 188, 195, 195, 213, 213, 252, 252, 265, 265, 308, 308, 326, 326, 389, 389, 447, 447, 458, 458, 524, 524, 553, 553, 594, 594, 622, 622], "q = (1/2, 1/2, 1/2)": [79, 79, 104, 104, 111, 111, 128, 128, 136, 136, 162, 162, 167, 167, 193, 193, 197, 197, 208, 208, 255, 255, 258, 258, 309, 309, 324, 324, 390, 390, 458, 458, 461, 461, 504, 504, 558, 558, 600, 600, 618, 618], "q = (1/2, 1/2, 0)": [82, 82, 99, 99, 116, 116, 133, 133, 142, 142, 148, 148, 170, 170, 188, 188, 213, 213, 224, 224, 242, 242, 259, 259, 299, 299, 331, 331, 393, 393, 451, 451, 472, 472, 510, 510, 550, 550, 596, 596, 620, 620]}, "dispersion_cm-1": {"(ζ, 0, 0)": {"ζ = 0": [0, 0, 0, 87, 105, 115, 121, 127, 149, 157, 164, 174, 186, 186, 188, 196, 198, 204, 217, 218, 243, 253, 265, 276, 291, 304, 323, 337, 390, 412, 428, 460, 464, 480, 525, 528, 536, 547, 579, 595, 612, 663], "ζ = 1/4*": [34, 38, 82, 98, 103, 111, 116, 129, 141, 153, 158, 164, 178, 184, 187, 200, 201, 208, 215, 236, 237, 245, 257, 269, 306, 316, 317, 333, 393, 404, 432, 451, 469, 469, 515, 521, 542, 556, 588, 594, 616, 649], "ζ = 1/2": [51, 67, 88, 90, 99, 114, 119, 138, 150, 154, 159, 163, 165, 175, 192, 193, 205, 213, 226, 235, 236, 238, 252, 266, 286, 327, 329, 332, 396, 397, 436, 442, 459, 473, 510, 516, 543, 563, 591, 604, 622, 627]}, "(0, ζ, 0)": {"ζ = 0": [0, 0, 0, 87, 105, 113, 126, 127, 155, 157, 164, 174, 186, 186, 193, 196, 198, 216, 216, 218, 241, 243, 254, 269, 291, 304, 320, 337, 394, 396, 428, 464, 464, 467, 526, 536, 544, 547, 579, 595, 625, 649], "ζ = 1/4*": [31, 40, 63, 86, 108, 109, 115, 129, 139, 156, 169, 176, 183, 185, 189, 196, 197, 211, 212, 227, 236, 242, 256, 281, 283, 309, 318, 333, 394, 396, 432, 456, 470, 471, 524, 535, 537, 550, 582, 593, 624, 640], "ζ = 1/2": [65, 65, 77, 77, 101, 101, 119, 119, 152, 152, 169, 169, 181, 181, 192, 192, 201, 201, 212, 212, 241, 241, 269, 269, 304, 304, 321, 321, 394, 394, 443, 443, 473, 473, 526, 526, 544, 544, 588, 588, 627, 627]}, "(0, 0, ζ)": {"ζ = 0": [0, 0, 0, 87, 105, 114, 121, 127, 149, 157, 164, 182, 186, 186, 188, 196, 198, 204, 218, 228, 243, 244, 253, 265, 291, 304, 320, 337, 390, 428, 432, 460, 464, 465, 525, 536, 547, 568, 579, 595, 612, 625], "ζ = 1/4*": [41, 49, 80, 81, 106, 111, 118, 136, 147, 156, 157, 167, 183, 183, 185, 194, 197, 202, 215, 228, 232, 257, 260, 265, 294, 313, 322, 334, 395, 414, 437, 454, 458, 460, 534, 536, 544, 563, 582, 593, 614, 623], "ζ = 1/2": [68, 68, 89, 89, 115, 115, 125, 125, 144, 144, 167, 167, 175, 175, 184, 184, 198, 198, 219, 219, 241, 241, 269, 269, 310, 310, 333, 333, 398, 398, 441, 441, 455, 455, 538, 538, 550, 550, 588, 588, 618, 618]}}, "density_of_states": {"bin_width_cm-1": 40, "percent_of_modes": [0, 4, 10, 12, 14, 8, 9, 5, 5, 4, 1, 8, 2, 7, 5, 5, 0]}, "mean_frequency_cm-1": 296, "mean_frequency_by_element_cm-1": {"Cu": 205, "O": 484, "F": 244}, "debye_temperature_of_the_mean_frequency_K": 568, "widest_gap_cm-1": 49, "branch_groups": [{"branches": 28, "range_cm-1": [0, 338], "kinetic_energy_percent": {"Cu": 57, "F": 37}}, {"branches": 6, "range_cm-1": [387, 482], "kinetic_energy_percent": {"O": 57, "F": 25, "Cu": 18}}, {"branches": 4, "range_cm-1": [504, 568], "kinetic_energy_percent": {"O": 85, "Cu": 14}}, {"branches": 2, "range_cm-1": [579, 604], "kinetic_energy_percent": {"O": 92}}, {"branches": 2, "range_cm-1": [612, 664], "kinetic_energy_percent": {"O": 85, "Cu": 14}}], "zero_point_energy_meV_per_atom": 55.1, "vibrational_free_energy_meV_per_atom": {"50 K": 55, "100 K": 53, "200 K": 41, "298 K": 21, "600 K": -78, "1000 K": -267}, "vibrational_entropy_J_per_K_mol_atoms": {"50 K": 1.7, "100 K": 6.3, "200 K": 15.7, "298 K": 23.3, "600 K": 38.9, "1000 K": 51.2}, "isochoric_heat_capacity_J_per_K_mol_atoms": {"50 K": 3.8, "100 K": 9.9, "200 K": 17.2, "298 K": 20.5, "600 K": 23.6, "1000 K": 24.5}, "isochoric_specific_heat_at_298_K_J_per_g_K": 0.551, "mean_on_site_force_constant_N_per_m": {"Cu": 216, "O": 239, "F": 78}, "rms_displacement_along_one_axis_at_298_K_Å": {"Cu": 0.089, "O": 0.087, "F": 0.114}, "rms_displacement_along_one_axis_at_0_K_Å": {"Cu": 0.043, "O": 0.053, "F": 0.066}, "rms_displacement_by_axis_at_298_K_Å": {"Cu": {"a": 0.089, "b": 0.092, "c": 0.084}, "O": {"a": 0.083, "b": 0.087, "c": 0.086}, "F": {"a": 0.111, "b": 0.128, "c": 0.103}}}, "structure": {"cell": {"a": 5.567, "b": 6.03, "c": 5.291, "beta": 116.07}, "sites": [["Cu", "2a", 0, 0, 0], ["Cu", "4e", 0.4653, 0.1182, 0.7529], ["O", "4e", 0.3202, 0.1274, 0.0269], ["F", "4e", 0.2277, 0.6192, 0.8754]], "relaxed_in": "r²SCAN", "starting_structure": "a calculated one from the Materials Project"}, "ground_state": {"method": "r²SCAN", "program": "dft", "energy_above_hull_meV_per_atom": 43, "magnetic_order": "antiferromagnetic"}, "notes_on_the_results": {"notes": ["The zone's boundary is listed only where a wave doubles the cell. The softest mode there has 73% of its kinetic energy on Cu, 14% on F and 13% on O, and moves the atoms mostly along b. Cu moves furthest.", "The forces are those of its calculated antiferromagnetic order at 0 K.", "The remaining notes are on the crystal's structure and ground state.", "Without a U, the gap in r²SCAN of a compound with moments on an open d shell can be several times too narrow."]}, "run_times": {"this_property": ["r²SCAN single point, 105 runs (spin-polarised): from 22 s (28 atoms, 80 k-points) to 2.7 min (56 atoms, 40 k-points) on 16 vCPUs (AMD EPYC), summing to 1.8 h.", "PBEsol+U single point, 2 runs (28 atoms, 36 k-points, spin-polarised): 19 to 21 s each on 4 vCPUs (AMD EPYC).", "PBEsol+U single point (28 atoms, 120 k-points, spin-polarised): 14 s on 16 vCPUs (AMD EPYC).", "PBEsol+U search for the lowest filling of the orbitals (28 atoms, 8 k-points, spin-polarised, light settings): 25 s on 4 vCPUs (AMD EPYC).", "PBEsol+U relaxation (28 atoms, 36 k-points, spin-polarised, 7 steps): 24 s on 16 vCPUs (AMD EPYC).", "PBEsol+U single point with band energies, 3 runs (28 atoms, 120 k-points, spin-polarised): from 27 s (bands at 39 k-points) to 35 s (bands at 73 k-points) on 16 vCPUs (AMD EPYC), summing to 96 s.", "PBEsol+U DFPT permittivity and Born charges with their ground state (28 atoms, 48 k-points, further k-points of its own for the field's response, spin-polarised): 63 s on 16 vCPUs (AMD EPYC).", "phonopy, phonon spectrum and thermal properties from given force constants (14 atoms): 4 s on 4 vCPUs (AMD EPYC).", "phonopy, phonon density of states from given force constants (14 atoms): 2 s on 4 vCPUs (AMD EPYC).", "phonopy, phonon dispersion from given force constants (14 atoms): 2 s on 4 vCPUs (AMD EPYC).", "Together these used 30 vCPU-hours."]}}